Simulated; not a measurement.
{"formula": "BaNb2O6", "space_group": "Pmma", "property": "relaxed structure and formation energy", "method": {"name": "r²SCAN", "program": "dft", "known_error": "On oxides and halides in our tests, it missed measured formation enthalpies by 0.07 eV per atom and volumes by 1% on average. Its competing phases and elements may have used any of our builds. Put on one zero, their energies agreed within 0.13 meV per atom in nine of ten, but about one magnetic run in fifty ended in another state."}, "notes": ["The hull is built from a list of measured and predicted phases of these elements, in the same method. Most of those were relaxed by a learned potential and then loosely by DFT, which in a few left the potential's cell as it was.", "In our tests the cohesive energies of 22 transition metals missed by 0.4 eV per atom on average, and a compound carries its elements' errors in proportion.", "A label such as O1 counts that element's sites, in the structure's order.", "The formation energy is relative to bcc Ba, bcc Nb and O₂ molecules.", "A real form can lie above another if it is made at high pressure or temperature. DFT can also misrank two forms, as r²SCAN puts rutile above anatase, and hcp Co above bcc.", "The gap in r²SCAN is typically 20 to 30% too narrow, by our tests."], "caution": "Some of these results are doubtful; see the notes after them.", "structure": {"cell": {"a": 10.503, "b": 3.924, "c": 6.163}, "sites": [["Ba", "2e", 0.25, 0, 0.1831], ["Nb", "4j", 0.0774, 0.5, 0.7147], ["O", "2b", 0, 0.5, 0], ["O", "2f", 0.25, 0.5, 0.8437], ["O", "4i", 0.0845, 0, 0.7205], ["O", "4j", 0.1077, 0.5, 0.3969]], "relaxed_in": "r²SCAN", "before_relaxation": {"source": "a calculated one from the Materials Project", "space_group": "Pmma", "cell": {"a": 10.728, "b": 3.979, "c": 6.235}, "sites": [["Ba", "2e", 0.25, 0, 0.1877], ["Nb", "4j", 0.0782, 0.5, 0.7151], ["O", "2b", 0, 0.5, 0], ["O", "2f", 0.25, 0.5, 0.8439], ["O", "4i", 0.0869, 0, 0.7212], ["O", "4j", 0.1071, 0.5, 0.3954]]}}, "values": {"formation_energy_eV_per_atom": -3.085, "energy_above_hull_meV_per_atom": 36, "cohesive_energy_eV_per_atom": 6.63, "band_gap_eV": 2.34, "gap_is_direct": false, "least_direct_gap_eV": 2.95, "density_g_per_cm3": 5.48, "volume_Å3_per_atom": 14.11, "magnetic_order": "none", "dimensions_of_bonding": 3, "is_polar": false, "nearest_neighbours_Å": {"Nb–O": 1.94, "Ba–O": 2.8}, "neighbours": {"Ba": "8 O (4 at 2.80, 2 at 2.87 and 2 at 3.34 Å) [6 more O at 3.47 to 3.56 Å]", "Nb": "6 O at 1.94 to 2.06 Å [NbO₆ octahedron, angles 80 to 104°]", "O1": "2 Nb at 1.94 Å (180° apart)", "O2": "2 Nb at 1.98 Å (133° apart) and 2 Ba at 2.87 Å", "O3": "2 Nb at 1.96 Å (175° apart) and 1 Ba at 3.34 Å", "O4": "2 Nb at 1.98 and 2.06 Å (100° apart) and 2 Ba at 2.80 Å"}, "shortest_distances_of_other_pairs_Å": {"Nb–Nb": 3.11, "Ba–Ba": 3.92, "Ba–Nb": 3.93}, "lowest_mixture_of_other_formulas": [{"formula": "BaNb4O11", "space_group": "P6_322", "share_of_atoms": 0.593, "formation_energy_eV_per_atom": -2.998, "structure_is_from": "the Materials Project"}, {"formula": "Ba2Nb2O7", "space_group": "Cmc2_1", "share_of_atoms": 0.407, "formation_energy_eV_per_atom": -3.176, "structure_is_by_analogy": true}], "energy_above_that_mixture_meV_per_atom": -15}, "measured": ["Measured on BaNb2O6 (C2221): band gap 3.77 eV (powder, diffuse reflectance).", "Measured on BaNb2O6 (C2221): band gap 3.84 eV (powder, diffuse reflectance).", "Measured on Ba(NbO3)2 (phase not stated): density 5.44 g/cm³.", "Measured on BaNb2O6 (orthorhombic): density 5.44 g/cm³ (298 K).", "Measured on BaNb2O6 (P21/c): volume 13.86 Å³/atom (diffraction)."], "notes_on_the_results": {"notes": ["A learned potential took the relaxation's first steps, and DFT finished it. Its relaxation looked for no distortion of lower symmetry, except any that an order of spins or orbitals brings. A separate calculation of its harmonic phonons, in the same method, gave an imaginary mode. That may mean that the crystal would distort at 0 K. These values are for the structure as given.", "Through its 8 O, Ba shares faces with 2 Ba, edges with 4 Nb, and corners with 8 Nb. Through its 6 O, Nb shares edges with 2 Ba and 1 Nb, and corners with 4 Ba and 4 Nb (Nb–O–Nb 133 to 180°).", "The crystal lies 36 meV per atom above another structure of this formula, a measured one (COD 1534920) in space group P2_1/c. That structure has a formation energy of −3.121 eV per atom and 13.9 Å³ per atom, and is listed with 18 atoms in its primitive cell. On its own mesh of k-points, that structure's gap is 3.2 eV in r²SCAN.", "The relaxed crystal is itself among the listed phases, one from the Materials Project, and the Materials Project or the COD lists a sample in its space group.", "No moments survive from a start with parallel spins.", "The band gap is indirect, from the zone-boundary point k = (0, 0.5, 0) to a point near k = (0.37, 0, 0.5). The least direct gap lies at the zone-boundary point k = (0, 0, 0.5). Here k is in the reciprocal axes of the conventional cell."]}, "run_times": {"relaxation_and_ground_state": ["r²SCAN single point, 2 runs (18 atoms): 10 s (40 k-points, spin-polarised) and 17 s (144 k-points) on 4 vCPUs.", "r²SCAN relaxation (18 atoms, 40 k-points, 7 steps): 29 s on 4 vCPUs (Intel Xeon Platinum 8259CL).", "r²SCAN single point with band energies, 3 runs (18 atoms, 40 k-points): from 13 s (bands at 27 k-points) to 15 s (bands at 39 k-points) on 4 vCPUs, summing to 43 s.", "Together these used 6.6 vCPU-minutes."]}}